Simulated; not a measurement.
{"formula": "Sr2ZnZrS5", "space_group": "Cmc2_1", "property": "elastic stiffness", "method": {"name": "r²SCAN, from the stresses under strains of about 1% with the atoms relaxed, at 0 K", "program": "dft", "known_error": "In our tests of r²SCAN on semiconductors and insulators without moments, the bulk modulus was typically 6% from the measured one (167 crystals), and the shear modulus 4%, mostly too high (57)."}, "notes": ["The constants are the independent ones, in Voigt's notation, with x along a and y in the plane of a and b.", "The first three moduli are a polycrystal's, as Hill's means of Reuss's and Voigt's bounds, and they give the sound speeds and the Debye temperature. The hydrostatic bulk modulus is a single crystal's, in the limit of zero pressure. The minimum conductivity is Cahill's estimate of what vibrations alone would carry in the same solid fully disordered, at high temperature, and isn't the crystal's.", "An elastically stable crystal can still have unstable vibrations.", "The remaining notes are on the crystal's structure and ground state.", "The gap in r²SCAN is typically 20 to 30% too narrow, by our tests."], "values": {"bulk_modulus_GPa": 52.2, "shear_modulus_GPa": 30.1, "young_modulus_GPa": 75.8, "poisson_ratio": 0.26, "elastically_stable": true, "elastic_constants_GPa": {"C11": 127, "C12": 29.2, "C13": 29.7, "C22": 79.8, "C23": 40.2, "C33": 71.3, "C44": 27.6, "C55": 35.7, "C66": 34.8}, "density_g_per_cm3": 3.96, "hydrostatic_bulk_modulus_GPa": 51.3, "bulk_modulus_bounds_GPa": [51.3, 53.0], "shear_modulus_bounds_GPa": [28.7, 31.6], "universal_anisotropy_index": 0.54, "bulk_over_shear_modulus": 1.73, "young_moduli_along_x_y_z_GPa": [112, 55.8, 49.1], "linear_compressibilities_along_x_y_z_per_TPa": [4.35, 6.69, 8.44], "longitudinal_sound_speed_km_per_s": 4.83, "transverse_sound_speed_km_per_s": 2.76, "mean_sound_speed_km_per_s": 3.06, "debye_temperature_K": 321, "minimum_lattice_thermal_conductivity_W_per_m_K": 0.71}, "structure": {"cell": {"a": 3.896, "b": 17.251, "c": 12.275}, "sites": [["Sr", "4a", 0, 0.1079, 0], ["Sr", "4a", 0, 0.1251, 0.371], ["Zn", "4a", 0, 0.4451, 0.237], ["Zr", "4a", 0, 0.2106, 0.6656], ["S", "4a", 0, 0.0595, 0.6343], ["S", "4a", 0, 0.2851, 0.0246], ["S", "4a", 0, 0.3045, 0.3075], ["S", "4a", 0, 0.3546, 0.6798], ["S", "4a", 0, 0.4999, 0.4029]], "relaxed_in": "r²SCAN", "starting_structure": "a calculated one from the Alexandria database"}, "ground_state": {"method": "r²SCAN", "program": "dft", "energy_above_hull_meV_per_atom": 20, "magnetic_order": "none"}, "run_times": {"this_property": ["r²SCAN relaxation in a fixed cell for the elastic constants, 7 runs (18 atoms, 81 k-points): from 21 s (3 steps) to 47 s (6 steps) on 16 vCPUs (AMD EPYC), summing to 4.5 min."]}}